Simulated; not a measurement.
{"formula": "VSe4", "space_group": "C2/c", "property": "dielectric response", "method": {"name": "r²SCAN+rVV10 finite displacements for the vibrations and the Born charges, by forces and Berry phases, and HSE06 perturbation theory for the electronic permittivity, at 0 K, in its magnetic order", "program": "dft", "known_error": "In our tests of this method on magnetic insulators in which HSE06 gave a value, most of them with a U, the electronic permittivity was typically 5% from the measured one (12 crystals, whose mean errors reached 10%), and the static one typically 7% (15, many measured at room temperature, whose mean errors reached 21%), but no tested crystal was made of layers or chains."}, "notes": ["Perturbation theory here doesn't take r²SCAN with spin, so the electronic permittivity is HSE06's, on the same structure.", "The indices and the reflectance, at normal incidence, hold well below the gap and above the vibrations, and the polarisability is by Clausius and Mossotti's relation. A single permittivity is a mean over directions, and the single index and the reflectance follow from the mean electronic permittivity. The principal indices are listed lowest first, and the birefringence is their spread.", "Tensors have x along a and y in the plane of a and b, and a Born tensor is that of the atom at its site's listed position, with a row for each direction of the field. An element's sites are numbered in the structure's order.", "The listed frequencies are harmonic, at Γ and transverse, with each degenerate set given once. Stability away from Γ wasn't calculated.", "The remaining notes are on the crystal's structure and ground state.", "Without a U, the gap in r²SCAN+rVV10 of a compound with moments on an open d shell can be several times too narrow.", "r²SCAN+rVV10 can choose the wrong magnetic order, or give one to a crystal that really has none."], "caution": "Some of these results are doubtful; see the notes after them.", "values": {"static_permittivity": 8.22, "electronic_permittivity": 7.89, "ionic_permittivity": 0.33, "refractive_index": 2.81, "principal_refractive_indices": [2.562, 2.599, 3.218], "birefringence": 0.656, "reflectance_below_the_gap": 0.226, "electronic_polarisability_Å3_per_formula_unit": 20.3, "static_permittivity_tensor": [[9.71, 0, 2.0], [0, 6.92, 0], [2.0, 0, 8.04]], "electronic_permittivity_tensor": [[9.21, 0, 1.74], [0, 6.76, 0], [1.74, 0, 7.71]], "born_charges_e": [{"site": "V", "mean": 0.94, "tensor": [[1.73, 0.05, 0.78], [0.1, 0.04, -0.18], [0.83, -0.3, 1.04]]}, {"site": "Se1", "mean": -0.29, "tensor": [[-0.39, -0.24, -0.24], [-0.07, -0.03, -0.12], [-0.29, 0.45, -0.46]]}, {"site": "Se2", "mean": -0.24, "tensor": [[-0.57, 0.46, -0.09], [0.18, 0.02, 0.03], [-0.07, -0.32, -0.17]]}, {"site": "Se3", "mean": -0.24, "tensor": [[-0.57, 0.16, -0.11], [-0.13, 0.33, 0.4], [-0.13, -0.15, -0.49]]}, {"site": "Se4", "mean": -0.16, "tensor": [[-0.2, -0.2, -0.34], [0.06, -0.37, 0.12], [-0.34, 0.55, 0.08]]}], "infrared_active_frequencies_cm-1": [53, 55, 58, 87, 92, 100, 111, 118, 124, 126, 130, 130, 136, 148, 157, 160, 168, 272, 276, 282, 287, 292, 313, 322, 323, 330, 343], "permittivity_that_each_adds": [0.01, 0.01, 0.03, 0.0, 0.0, 0.0, 0.01, 0.02, 0.0, 0.02, 0.0, 0.0, 0.0, 0.0, 0.0, 0.0, 0.0, 0.0, 0.0, 0.0, 0.0, 0.18, 0.0, 0.0, 0.0, 0.01, 0.02], "other_optical_frequencies_cm-1": [32, 58, 61, 68, 84, 97, 105, 110, 113, 116, 117, 124, 131, 134, 135, 137, 138, 145, 157, 167, 246, 272, 277, 281, 286, 307, 312, 322, 325, 327], "highest_polar_longitudinal_frequency_cm-1": 345}, "structure": {"cell": {"a": 13.448, "b": 10.898, "c": 7.103, "beta": 109.99}, "sites": [["V", "8f", 0.1254, 0.2486, 0.3754], ["Se", "8f", 0.0182, 0.3542, 0.0296], ["Se", "8f", 0.0331, 0.1429, 0.0436], ["Se", "8f", 0.2202, 0.2096, 0.7511], ["Se", "8f", 0.2477, 0.0648, 0.5379]], "relaxed_in": "r²SCAN+rVV10", "starting_structure": "a guess, made by putting other elements into another crystal's structure, and relaxing or resizing it with learned potentials"}, "ground_state": {"method": "r²SCAN+rVV10", "program": "dft", "energy_above_hull_meV_per_atom": 5, "magnetic_order": "antiferromagnetic"}, "notes_on_the_results": {"notes": ["Of the 0.33 that the ions add to the mean permittivity, 0.18 comes from the vibration at 292 cm⁻¹ (kinetic energy 85% V and 15% Se) and 0.03 from that at 58 cm⁻¹ (93% Se). The polar vibrations' mean frequency, weighted by what each adds and taken over inverse squares, is 123 cm⁻¹. That leaves out those under 55 cm⁻¹, which together add only 0.01.", "The lowest optical vibration's kinetic energy is 99% Se, and the highest one's 51% Se and 49% V.", "Where the gap without exact exchange is narrow or closed, as it is here, HSE06's electronic permittivity can be far off.", "The structure's symmetry forbids piezoelectricity.", "A comparison in PBEsol, with a U of 2.4 eV on V, without dispersion forces, on the crystal relaxed again, gave no result. The response to a field would need more k-points than we allow for this cell. That relaxation, and any run in PBEsol with phonons or Berry phases, count in this record's times, but not in its values."]}, "run_times": {"this_property": ["r²SCAN+rVV10 finite-difference Γ-point phonons with their ground state (40 atoms, 24 k-points, spin-polarised): 33 min on 16 vCPUs (AMD EPYC).", "r²SCAN+rVV10 single point with Berry-phase polarisation, 31 runs (40 atoms, 72 k-points, spin-polarised): 1.7 to 6.2 min each on 16 vCPUs (AMD EPYC), summing to 2.1 h.", "HSE06 single point (40 atoms, 12 k-points, spin-polarised): 2.9 min on 16 vCPUs (AMD EPYC).", "HSE06 DFPT permittivity and Born charges with their ground state (40 atoms, 12 k-points, further k-points of its own for the field's response, spin-polarised): 75 min on 32 vCPUs (AMD EPYC).", "PBEsol+U single point, 3 runs (40 atoms, spin-polarised): from 12 s (12 k-points) to 34 s (48 k-points) on 16 vCPUs (AMD EPYC), summing to 61 s.", "PBEsol+U search for the lowest filling of the orbitals (40 atoms, 4 k-points, spin-polarised, light settings): 70 s on 4 vCPUs (AMD EPYC).", "PBEsol+U relaxation, 2 runs (40 atoms, spin-polarised): 51 s (54 k-points, 2 steps) and 66 s (24 k-points, 8 steps) on 16 vCPUs (AMD EPYC).", "PBEsol+U single point with band energies, 2 runs (40 atoms, 54 k-points, spin-polarised): 64 s (bands at 14 k-points) and 80 s (bands at 47 k-points) on 16 vCPUs (AMD EPYC).", "PBEsol+U DFPT Γ-point phonons, permittivity and Born charges with their ground state (40 atoms, 54 k-points, spin-polarised): 13 h on 32 vCPUs (Intel Xeon).", "Together these used 492 vCPU-hours."]}}